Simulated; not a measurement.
{"formula": "Sc5Te", "space_group": "P4/mmm", "property": "plasma frequency and Fermi velocity", "method": {"name": "r²SCAN", "program": "The DFT code and BoltzTraP2 26.3.1", "known_error": "In our tests on 28 metals, its plasma frequencies missed the measured ones by 13% in the median and were mostly too high, most of all in the magnets Fe and FeSn, at 1.7 and 2.6 times the measured."}, "notes": ["BoltzTraP2 interpolated the bands from 326 irreducible k-points. The sums over the Fermi surface are at 300 K, without spin–orbit coupling, averaged over magnetic domains. The plasma frequency is Drude's, unscreened. All electrons are taken to have one mean free path λ, which isn't calculated. Correlations that make electrons heavier are left out.", "These are the figures of the magnetic order that is given, and can change much with that order."], "caution": "The crystal's structure or ground state is in some doubt; see the notes after the results.", "structure": {"cell": {"a": 3.795, "c": 10.02}, "sites": [["Sc", "1a", 0, 0, 0], ["Sc", "2g", 0, 0, 0.3441], ["Sc", "2h", 0.5, 0.5, 0.1678], ["Te", "1d", 0.5, 0.5, 0.5]], "relaxed_in": "r²SCAN", "starting_structure": "a calculated one from the Alexandria database"}, "values": {"plasma_frequency_eV": 1.72, "rms_fermi_velocity_1e5_m_per_s": 1.8, "resistivity_times_mean_free_path_1e-16_ohm_m2": 32.0, "lowest_plasma_frequency_eV": 1.44, "highest_plasma_frequency_eV": 1.85, "resistivity_times_mean_free_path_along_best_axis_1e-16_ohm_m2": 27.0, "resistivity_times_mean_free_path_along_worst_axis_1e-16_ohm_m2": 51.0, "spin_polarisation_of_current_percent": 13}, "ground_state": {"method": "r²SCAN", "program": "dft", "energy_above_hull_meV_per_atom": 87, "magnetic_order": "ferrimagnetic", "kind_of_order_is_decided_in_this_method": false}, "notes_on_the_results": {"notes": ["The plasma frequency is 1.85 eV in the ab plane and 1.44 along c, with a root mean square of 1.72.", "The resistivity times λ is 27.0 × 10⁻¹⁶ Ω m² in the ab plane and 51.0 along c, with a harmonic mean of 32.0.", "The mean plasma frequency is 1.30 eV for the majority spin and 1.13 eV for the minority spin, which add in squares. In these sums the two spins have 0.47 and 0.38 states per eV and atom, with root-mean-square velocities of 1.82 and 1.77 × 10⁵ m/s. With one relaxation time, the current's spin polarisation is 13%, in favour of the majority spin.", "The remaining notes are on the crystal's structure and ground state.", "The magnetic order is undecided, since the lowest states are too close to rank with confidence. DFT often gives a metal weak moments that the real one lacks, so this one's may not be real.", "In its magnetic order, a distortion strains the crystal by up to 0.3% and shifts atoms by up to 0.07 Å, which is averaged out in the structure that is given."]}, "run_times": {"this_property": ["r²SCAN single point with band energies, 5 runs (12 atoms, 400 k-points, spin-polarised): from 39 s (bands at 54 k-points) to 1.7 min (bands at 320 k-points) on 16 vCPUs (AMD EPYC), summing to 5.8 min.", "BoltzTraP2, band interpolation and Boltzmann transport, 3 runs (12 atoms): from 4 s (25 bands, 54 irreducible k-points) to 6 s (27 bands, 326 irreducible k-points) on 4 vCPUs (Intel Xeon), summing to 16 s.", "Together these used 93 vCPU-minutes."]}}